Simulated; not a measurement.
{"property": "core-level binding energies and their shifts (XPS)", "surface": "bare anatase TiO₂(101)", "species": "SiCl4 (silicon tetrachloride), after a reaction on the surface. It is split into Cl3Si (bonded to the surface's O and Ti) and Cl (bonded to the surface's Ti). Within the adsorbate 1 Si–Cl bond opened.", "structure_from": "r²SCAN+rVV10 in our DFT code relaxed it, after a search with a learned potential. That search was for the whole adsorbate and met this product on the way, so other products may lie lower, and the barrier to it wasn't calculated. In that functional it lies at -1.64 eV from the clean slab and the free adsorbate.", "series": ["Core levels of the products of the adsorption of the chlorosilanes on bare anatase TiO₂(101), changing the number of Cl", "Core levels of the products of the adsorption of the methylchlorosilanes on bare anatase TiO₂(101), changing the number of Cl", "Core levels of the products of the adsorption of the compounds SiX4 on bare anatase TiO₂(101), changing the ligands", "Core levels of the products of the adsorption of the compounds MCl4 on bare anatase TiO₂(101), changing the central atom M", "Core levels of the products of the adsorption of SiCl4 on bare oxides, changing the oxide", "Core levels of the products of the adsorption of SiCl4 on bare TiO₂ and SrTiO₃, changing the form and face"], "slab": "The slab was cut from the bulk crystal, with 4 corrugated layers, of which the lowest is held. Its back is bare and relaxed. Here its cell has 96 O, 48 Ti, Si and 4 Cl in all, on 1.16 nm², which makes 0.86 of the added species per nm².", "definition": "A binding energy is the energy that takes one electron out of that atom's core shell, with the other electrons relaxed and the nuclei held, as in the main line of an X-ray photoelectron spectrum (XPS). It counts from the clean face's vacuum level, with the substrate's own lines held where they are on the clean face, as spectra are aligned in practice. A measured spectrum counts from the sample's Fermi level, and so lies several eV lower, so it's the distances between the lines here, the substrate's included, that compare with one. A shift is this line less the other, so that a positive one is a higher binding energy. Its initial-state part is the change in the depth of the shell's Kohn–Sham level without a hole, and its final-state part is the rest, which is negative where the hole is better screened. Satellites, multiplets and vibrations are left out.", "method": "Plane-wave PAW DFT in VASP 6.6.1, in r²SCAN, HSE06 and PBEsol, all on that one structure, with a cutoff of 450 eV, real-space projectors, Gaussian smearing of 0.05 eV, the Γ point, and the Coulomb kernel cut off across the vacuum. The PAW files are O, Ti_sv, Si_GW and Cl_GW. Each energy is the difference of two self-consistent total energies, with and without the hole (ΔSCF). The hole is spherical and has no spin, and the rest of the core is frozen. The runs have no spin. The electron leaves the slab. Our own classical correction turns the thin slab, with a hole in every cell, into a thick solid with one hole. It treats the hole as a charge in a layered dielectric (after Komsa and Pasquarello, Phys. Rev. Lett. 110, 095505, 2013), whose permittivity is the slab's own answer to a field in r²SCAN. With a hole the bands' fillings are held, with few or no empty bands, so VASP's warnings of too few bands and of their order are expected. The energy is minimised until a step gains under 3 meV, or for at most 16 steps (twice, if those still gain over 30), in PBEsol from the ground state's orbitals, and then in each other functional from the last one's. That aims at the state which grows out of the ground state, though where the hole pulls an empty level down, electrons can drift into it. Charges are Bader's, from critic2, and count the hole's own. They're only a rough guide to a shift, since a hole makes its atom's basin swell, and the border between two atoms of one element moves easily. So a species' gain of Bader electrons overstates what the hole draws from the slab, most of all where its atom is bonded to the surface. A bond here is a distance within about 0.4 Å of the sum of two covalent radii.", "scale": "The calculation gives only differences, so each functional is made to match one measured line of each element, which no shift depends on: Si 2p3/2 at 107.1 eV in SiH4 gas (our estimate from the 107.3 eV that Ozaki et al., 2016 give for Si 2p, which we take for the doublet's centre); Cl 2p3/2 at 207.39 eV in HCl gas (as given by Beach, 1985); Ti 2p3/2 at 453.8 eV from the Fermi level in titanium (as given by the X-Ray Data Booklet), with HSE06 made to match r²SCAN on TiCl4 gas instead; O 1s at 539.9 eV in H2O gas (as given by Ozaki et al., 2016). ", "known_errors": "Our lab check was on OH, water and small molecules on oxides, half of them on TiO₂. r²SCAN missed 14 measured shifts between two lines of one element in one sample by 0.30 eV on average, or 11% of their mean size (HSE06 by 0.31 eV and PBEsol by 0.29 eV), and by 1.1 at most, and had the right sign in 14 of the 14 of 0.2 eV or more. It missed 4 distances between lines of unlike elements by 0.34 eV on average, or 0.16% (HSE06 by 0.26 eV and PBEsol by 0.53 eV), and by 0.5 at most. That met our own marks. It had no case like this one, with such a species on this sort of substrate, so these values' errors may be larger. A transition metal's own line in a compound is less sure: r²SCAN missed 6 measured shifts of Ti, Cr, Fe and Co between gases by 0.45 eV on average, or 18% (HSE06 by 0.30 eV). The scale of Ti is set in a metallic crystal, and carries over to other materials less well. On such scales r²SCAN's binding energies of gases were off from measurements by -0.1 to +0.1 eV for Sn, -1.2 to -0.3 eV for Ti, -1.1 to -0.3 eV for Cr, +0.3 to +0.4 eV for Fe and +0.2 to +0.9 eV for Co (at most 0.3%), and no other element was tested. A distance between such a line and another element's has that error too, and shifts between like compounds should be surer. On the molecules by which we chose the PAW files, r²SCAN's shifts differed on average from those of all-electron PySCF, whose whole core relaxes, by 0.18 eV for Si (7%; 6 molecules; 0.11 eV in the final-state part alone), 0.09 eV for Cl (3%; 7 molecules; 0.03 eV in the final-state part alone), 0.09 eV for Ti (3%; 3 molecules; 0.10 eV in the final-state part alone) and 0.03 eV for O (2%; 8 molecules; 0.05 eV in the final-state part alone). In tests on a few insulators and semiconductors, a line moved by 0.03 eV on average and 0.16 at most with the holes twice as far apart, at the same coverage (21 holes, in PBEsol); by 0.03 eV on average and 0.10 at most with a thicker slab (9 holes, in PBEsol); by 0.01 eV on average and 0.08 at most with a finer k-mesh (15 holes, in PBEsol); by 0.03 eV on average and 0.13 at most with a cutoff of 600 eV and exact projectors (9 holes, in r²SCAN). Between our thin slabs of one compound, the distance of the substrate's own lines from each other varies by up to about 0.4 eV (0.7 in SrTiO₃). No shift of a surface species from a free molecule was checked against measurements, and such a one also has the error of the face's vacuum level. The lines are for this coverage, and include the field of the species in the other cells. In three PBEsol tests outside metals, a quarter of the coverage moved a line by 0.14 to 0.37 eV, or 14 to 27% of the species' change to the vacuum level. A line also depends on its structure: bonds 0.02 Å shorter moved one molecule's Hf 4f by 0.22 eV.", "substrate": {"about": "Its own lines are of a hole on one atom near the clean slab's middle, which is only 6 Å under its outermost atoms, moved by their initial-state shifts to the mean of that element's atoms there.", "binding_energy_eV": {"Ti 2p3/2": {"r²SCAN": 463.4, "HSE06": 463.7, "PBEsol": 462.98}, "O 1s": {"r²SCAN": 535.58, "HSE06": 535.64, "PBEsol": 535.67}}, "electronic_permittivity_in_the_slab's_middle_in_r²SCAN": 5.4, "change_of_the_vacuum_level_from_the_clean_face's_in_r²SCAN_eV": 0.18}, "lines": [{"line": "Si 2p3/2", "atom": "Si1", "which_is": "Si in Cl3Si, bonded to 3 Cl, and to O of the surface", "atoms_like_it_with_itself": 1, "bond_lengths_ang": {"Cl": [2.01, 2.07, 2.07], "surface O": [1.6]}, "height_over_the_clean_face's_outermost_heavy_atom_ang": 1.6, "binding_energy_eV": {"r²SCAN": 108.84, "HSE06": 108.98, "PBEsol": 108.57}, "shifts": [{"from": "free SiCl4's Si bonded to 4 Cl", "eV": {"r²SCAN": -1.36, "HSE06": -1.3, "PBEsol": -1.42}, "initial-state_part_in_r²SCAN_eV": -0.14, "final-state_part_in_r²SCAN_eV": -1.22}], "in_r²SCAN": {"bader_charge_without_and_with_the_hole_e": [2.98, 2.61], "species'_gain_of_bader_electrons_with_the_hole": 0.33, "correction_for_the_hole's_images_already_included_eV": 3.53}}, {"line": "Cl 2p3/2", "atom": "Cl2", "which_is": "Cl, bonded to Ti of the surface", "atoms_like_it_with_itself": 1, "bond_lengths_ang": {"surface Ti": [2.25]}, "height_over_the_clean_face's_outermost_heavy_atom_ang": 1.5, "binding_energy_eV": {"r²SCAN": 203.16, "HSE06": 203.22, "PBEsol": 203.2}, "shifts": [{"from": "free SiCl4's Cl bonded to Si", "eV": {"r²SCAN": -3.56, "HSE06": -3.5, "PBEsol": -3.5}, "initial-state_part_in_r²SCAN_eV": -1.53, "final-state_part_in_r²SCAN_eV": -2.03}], "in_r²SCAN": {"bader_charge_without_and_with_the_hole_e": [-0.55, 0.08], "species'_gain_of_bader_electrons_with_the_hole": 0.33, "correction_for_the_hole's_images_already_included_eV": 3.36}}, {"line": "Cl 2p3/2", "atom": "Cl3", "which_is": "Cl in Cl3Si, bonded to Si, and to Ti of the surface", "atoms_like_it_with_itself": 2, "bond_lengths_ang": {"Si": [2.07], "surface Ti": [2.83]}, "height_over_the_clean_face's_outermost_heavy_atom_ang": 1.7, "binding_energy_eV": {"r²SCAN": 205.62, "HSE06": 205.67, "PBEsol": 205.53}, "shifts": [{"from": "free SiCl4's Cl bonded to Si", "eV": {"r²SCAN": -1.1, "HSE06": -1.05, "PBEsol": -1.16}, "initial-state_part_in_r²SCAN_eV": 0.32, "final-state_part_in_r²SCAN_eV": -1.42}], "in_r²SCAN": {"bader_charge_without_and_with_the_hole_e": [-0.72, 0.01], "species'_gain_of_bader_electrons_with_the_hole": 0.17, "correction_for_the_hole's_images_already_included_eV": 3.51}}, {"line": "Cl 2p3/2", "atom": "Cl4", "which_is": "Cl in Cl3Si, bonded to Si", "atoms_like_it_with_itself": 1, "bond_lengths_ang": {"Si": [2.01]}, "height_over_the_clean_face's_outermost_heavy_atom_ang": 3.4, "binding_energy_eV": {"r²SCAN": 205.51, "HSE06": 205.56, "PBEsol": 205.47}, "shifts": [{"from": "free SiCl4's Cl bonded to Si", "eV": {"r²SCAN": -1.21, "HSE06": -1.16, "PBEsol": -1.22}, "initial-state_part_in_r²SCAN_eV": -0.05, "final-state_part_in_r²SCAN_eV": -1.16}], "in_r²SCAN": {"bader_charge_without_and_with_the_hole_e": [-0.71, 0.05], "species'_gain_of_bader_electrons_with_the_hole": 0.21, "correction_for_the_hole's_images_already_included_eV": 3.72}}, {"line": "Ti 2p3/2", "atom": "Ti5", "which_is": "surface Ti bonded to 5 O, and to Cl of the species", "atoms_like_it_with_itself": 2, "bond_lengths_ang": {"O": [1.8, 1.82, 1.95, 1.97, 2.06], "species Cl": [2.83]}, "height_over_the_clean_face's_outermost_heavy_atom_ang": -0.8, "binding_energy_eV": {"r²SCAN": 463.22, "HSE06": 463.46, "PBEsol": 462.81}, "shifts": [{"from": "the substrate's own line", "eV": {"r²SCAN": -0.18, "HSE06": -0.23, "PBEsol": -0.17}, "initial-state_part_in_r²SCAN_eV": -0.37, "final-state_part_in_r²SCAN_eV": 0.19}], "in_r²SCAN": {"bader_charge_without_and_with_the_hole_e": [2.27, 2.07], "correction_for_the_hole's_images_already_included_eV": 3.12}}, {"line": "Ti 2p3/2", "atom": "Ti6", "which_is": "surface Ti bonded to 5 O, and to Cl of the species", "atoms_like_it_with_itself": 1, "bond_lengths_ang": {"O": [1.88, 1.96, 1.96, 1.99, 2.22], "species Cl": [2.25]}, "height_over_the_clean_face's_outermost_heavy_atom_ang": -0.6, "binding_energy_eV": {"r²SCAN": 463.57, "HSE06": 463.84, "PBEsol": 463.12}, "shifts": [{"from": "the substrate's own line", "eV": {"r²SCAN": 0.17, "HSE06": 0.14, "PBEsol": 0.14}, "initial-state_part_in_r²SCAN_eV": 0.16, "final-state_part_in_r²SCAN_eV": 0.01}], "in_r²SCAN": {"bader_charge_without_and_with_the_hole_e": [2.28, 2.05], "correction_for_the_hole's_images_already_included_eV": 3.21}}, {"line": "O 1s", "atom": "O7", "which_is": "surface O bonded to 2 Ti, and to Si of the species", "atoms_like_it_with_itself": 1, "bond_lengths_ang": {"Ti": [2.08, 2.22], "species Si": [1.6]}, "height_over_the_clean_face's_outermost_heavy_atom_ang": 0.3, "binding_energy_eV": {"r²SCAN": 536.89, "HSE06": 536.95, "PBEsol": 536.87}, "shifts": [{"from": "the substrate's own line", "eV": {"r²SCAN": 1.31, "HSE06": 1.3, "PBEsol": 1.2}, "initial-state_part_in_r²SCAN_eV": 0.35, "final-state_part_in_r²SCAN_eV": 0.96}], "in_r²SCAN": {"bader_charge_without_and_with_the_hole_e": [-1.48, -0.88], "correction_for_the_hole's_images_already_included_eV": 3.33}}], "agreement_of_the_functionals": {"shifts_whose_sign_they_agree_on": 7, "shifts_whose_sign_they_disagree_on": 0, "their_mean_span": "0.08 eV, or 6% of the shifts' mean size"}, "clean_face's_top_atoms'_binding_energies_in_r²SCAN_eV": ["O bonded to 2 Ti, 0.0 Å deep: 535.58", "Ti bonded to 5 O, 0.9 Å deep: 463.26", "O bonded to 3 Ti, 0.6 Å deep: 535.92", "Ti bonded to 6 O, 1.4 Å deep: 463.46", "O bonded to 3 Ti, 1.4 Å deep: 535.66", "O bonded to 3 Ti, 2.4 Å deep: 536.18"], "structure": {"about": "In Å, with z along the outward normal. The atoms with lines are numbered, and the rest of the species and the slab's nearest atoms follow.", "cell_ang": [[11.325, 0.0, 0.0], [0.0, 10.247, 0.0], [0.0, 0.0, 27.0]], "atoms": ["Si1 0.00 0.00 0.00", "Cl2 0.00 -3.67 -0.10", "Cl3 -1.67 1.22 0.11", "Cl4 0.00 -1.00 1.74", "Ti5 -1.89 2.43 -2.44", "Ti6 0.00 -2.89 -2.22", "O7 0.00 -0.84 -1.37", "Cl 1.67 1.22 0.11", "O -1.92 3.36 -3.98", "O -1.89 4.07 -1.63", "O 0.00 -4.58 -3.06", "O 0.00 1.96 -2.38", "O -1.94 -3.18 -2.35", "O 1.93 -3.18 -2.35", "O -3.78 1.92 -2.27", "O 0.00 -1.68 -3.80", "O -1.89 0.47 -3.06", "Ti 0.00 0.12 -3.21", "Ti 1.89 2.43 -2.44", "Ti -1.93 5.21 -3.06", "O 1.89 0.47 -3.07", "Ti 1.93 -5.04 -3.06", "Ti -3.77 0.08 -3.04", "O 3.78 1.92 -2.27", "O 1.89 4.07 -1.63", "O 3.76 -1.09 -1.63", "O -3.76 -1.09 -1.63"]}, "run_times": ["the ground state of a slab in VASP, in PBEsol and then r²SCAN and then HSE06, with its answer to a field (149 atoms): 3,344 s on 16 vCPUs (AMD EPYC).", "a core hole of a slab in VASP, in PBEsol and then r²SCAN and then HSE06, 7 runs (149 atoms): 1,798 to 8,209 s each on 16 vCPUs (AMD EPYC, Intel Xeon)."]}